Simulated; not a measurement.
{"material": "amorphous Al₀.₇Ti₀.₃O₁.₂N₀.₃ on GaN", "family": "amorphous insulators on GaN and silicon carbide", "design": {"channel": "GaN", "host": "Al", "guest": "Ti", "share": 0.3, "nitrogen": 0.2}, "what": "one periodic stack of amorphous Al₀.₇Ti₀.₃O₁.₂N₀.₃ and GaN(0001), with two interfaces", "formula": "Al35Ga120Ti15H18N137O66", "method": "Quenched from the melt with the learned potential PET-MAD, and partly relaxed in r²SCAN with the channel's inner planes held. The barriers use this stack's line-up, HSE06 edges for the channel, and dielectric-dependent PBE0 edges for the vibrating glass. The channel is two mirrored halves, whose backs are capped with hydrogen and face each other across a gap.", "check_against_measurements": {"summary": "Barriers for holes were compared with 18 photoemission values from three groups, mostly of simple oxides on GaN. A change of insulator within one group's values was 0.63 eV off, against 1.03 eV for predicting no change, but among the metal oxides alone it was hardly better than predicting no change. Barriers for electrons failed the same check (1.6 eV off, no better than no change), and oxynitrides, the interface's own dipole and the other properties are unchecked.", "properties": {"barrier for holes": {"bar": "missed, with an error in a change of 0.63 eV, where 0.5 was allowed and predicting no change gives 1.03", "least_change_taken_as_resolved": "0.65 eV"}}, "failed": {"barrier for electrons": "an error in a change of 1.63 eV, against a bar of 0.50 and 1.60 for predicting no change"}}, "known_limit": "Against 12 measured cases on GaN and SiC, ten of this method's conduction edges were within about 0.8 eV, as often high as low. MgO's was about 3 eV too low, and that of an oxide of Al and Ti 1.5 eV too high. So a change in the barrier for electrons between insulators was no better than predicting none.", "caveats": ["By our own rule, a cell is partly crystallised if its cations' strongest Bragg peak is over half a perfect crystal's. Glassy ones have 0.15 to 0.4 of it, and some lie between.", "The hybrid's gaps of these glasses can miss those of real films by about 2 eV either way. Silica's is 9.9 eV against a measured 8.9 (Afanas'ev and Stesmans, 2000), and MgO's barriers on GaN are 2.3 eV for holes and 0.1 for electrons, against a measured 1.2 and 2.8 (Supardan and colleagues, 2019)."], "why_null": "On GaN, this method put the conduction edge about 3 eV too low for MgO, and 1.5 eV too high for an oxide of Al and Ti, so it gives no barrier for electrons for insulators like those.", "against_photoemission": "This very pair wasn't compared. In the check's Al₀.₆₄Ti₀.₃₆O₁.₆₈ on GaN, the insulator's conduction edge over the channel's valence edge is 1.55 eV above one group's measured value, and the barrier for holes is 0.66 eV above one group's measured value. Nitrogen moves the valence edge, and this design may miss by another amount.", "quench_ps": 13.8, "partly_crystallised": false, "strongest_bragg_peak_of_the_cations": 0.444, "barriers_ev": {"electrons": null, "holes": 0.552}, "r2scan_gap_at_one_k_point_ev": 0.02, "largest_force_left_ev_angstrom": 0.08, "structure_from_learned_potential": {"lattice_angstrom": [[9.567, 5.524, 0.0], [-9.567, 5.524, 0.0], [0.0, 0.0, 45.529]], "sites_fractional": [["Ga", 0.9912, 0.4957, 0.6166], ["Ga", 0.1574, 0.8289, 0.6153], ["Ga", 0.9912, 0.995, 0.6141], ["Ga", 0.1572, 0.3299, 0.6167], ["Ga", 0.325, 0.6655, 0.6166], ["Ga", 0.3209, 0.1636, 0.6148], ["Ga", 0.4901, 0.5008, 0.6165], ["Ga", 0.6568, 0.831, 0.617], ["Ga", 0.4894, 0.9943, 0.6143], ["Ga", 0.6602, 0.3311, 0.6161], ["Ga", 0.8214, 0.6622, 0.6129], ["Ga", 0.8238, 0.1631, 0.6163], ["N", 0.1596, 0.6638, 0.6013], ["N", 0.3251, 0.9989, 0.6016], ["N", 0.1567, 0.1636, 0.6012], ["N", 0.324, 0.4977, 0.602], ["N", 0.492, 0.8302, 0.6015], ["N", 0.4918, 0.332, 0.6041], ["N", 0.6562, 0.6647, 0.6014], ["N", 0.8248, 0.9964, 0.602], ["N", 0.6567, 0.1639, 0.6022], ["N", 0.8231, 0.4959, 0.6012], ["N", 0.9908, 0.8283, 0.6013], ["N", 0.9909, 0.3284, 0.6024], ["Ga", 0.1662, 0.6661, 0.5591], ["Ga", 0.3323, 0.9997, 0.5588], ["Ga", 0.1654, 0.1669, 0.5587], ["Ga", 0.3321, 0.5001, 0.5594], ["Ga", 0.499, 0.8323, 0.559], ["Ga", 0.4996, 0.3338, 0.5597], ["Ga", 0.6649, 0.6667, 0.5588], ["Ga", 0.8318, 0.9995, 0.5592], ["Ga", 0.6658, 0.1665, 0.5591], ["Ga", 0.8329, 0.4992, 0.5588], ["Ga", 0.9995, 0.833, 0.5585], ["Ga", 0.9991, 0.3328, 0.5595], ["N", 0.0, 0.5, 0.5452], ["N", 0.1667, 0.8333, 0.5452], ["N", 0.0, 0.0, 0.5452], ["N", 0.1667, 0.3333, 0.5452], ["N", 0.3333, 0.6667, 0.5452], ["N", 0.3333, 0.1667, 0.5452], ["N", 0.5, 0.5, 0.5452], ["N", 0.6667, 0.8333, 0.5452], ["N", 0.5, 0.0, 0.5452], ["N", 0.6667, 0.3333, 0.5452], ["N", 0.8333, 0.6667, 0.5452], ["N", 0.8333, 0.1667, 0.5452], ["Ga", 0.0, 0.5, 0.5022], ["Ga", 0.1667, 0.8333, 0.5022], ["Ga", 0.0, 0.0, 0.5022], ["Ga", 0.1667, 0.3333, 0.5022], ["Ga", 0.3333, 0.6667, 0.5022], ["Ga", 0.3333, 0.1667, 0.5022], ["Ga", 0.5, 0.5, 0.5022], ["Ga", 0.6667, 0.8333, 0.5022], ["Ga", 0.5, 0.0, 0.5022], ["Ga", 0.6667, 0.3333, 0.5022], ["Ga", 0.8333, 0.6667, 0.5022], ["Ga", 0.8333, 0.1667, 0.5022], ["N", 0.1667, 0.6667, 0.4881], ["N", 0.3333, 1.0, 0.4881], ["N", 0.1667, 0.1667, 0.4881], ["N", 0.3333, 0.5, 0.4881], ["N", 0.5, 0.8333, 0.4881], ["N", 0.5, 0.3333, 0.4881], ["N", 0.6667, 0.6667, 0.4881], ["N", 0.8333, 1.0, 0.4881], ["N", 0.6667, 0.1667, 0.4881], ["N", 0.8333, 0.5, 0.4881], ["N", 0.0, 0.8333, 0.4881], ["N", 1.0, 0.3333, 0.4881], ["Ga", 0.1667, 0.6667, 0.4451], ["Ga", 0.3333, 1.0, 0.4451], ["Ga", 0.1667, 0.1667, 0.4451], ["Ga", 0.3333, 0.5, 0.4451], ["Ga", 0.5, 0.8333, 0.4451], ["Ga", 0.5, 0.3333, 0.4451], ["Ga", 0.6667, 0.6667, 0.4451], ["Ga", 0.8333, 1.0, 0.4451], ["Ga", 0.6667, 0.1667, 0.4451], ["Ga", 0.8333, 0.5, 0.4451], ["Ga", 0.0, 0.8333, 0.4451], ["Ga", 1.0, 0.3333, 0.4451], ["N", 0.0, 0.5, 0.4311], ["N", 0.1667, 0.8333, 0.4311], ["N", 0.0, 0.0, 0.4311], ["N", 0.1667, 0.3333, 0.4311], ["N", 0.3333, 0.6667, 0.4311], ["N", 0.3333, 0.1667, 0.4311], ["N", 0.5, 0.5, 0.4311], ["N", 0.6667, 0.8333, 0.4311], ["N", 0.5, 0.0, 0.4311], ["N", 0.6667, 0.3333, 0.4311], ["N", 0.8333, 0.6667, 0.4311], ["N", 0.8333, 0.1667, 0.4311], ["Ga", 0.0, 0.5, 0.3881], ["Ga", 0.1667, 0.8333, 0.3881], ["Ga", 0.0, 0.0, 0.3881], ["Ga", 0.1667, 0.3333, 0.3881], ["Ga", 0.3333, 0.6667, 0.3881], ["Ga", 0.3333, 0.1667, 0.3881], ["Ga", 0.5, 0.5, 0.3881], ["Ga", 0.6667, 0.8333, 0.3881], ["Ga", 0.5, 0.0, 0.3881], ["Ga", 0.6667, 0.3333, 0.3881], ["Ga", 0.8333, 0.6667, 0.3881], ["Ga", 0.8333, 0.1667, 0.3881], ["N", 0.1667, 0.6667, 0.374], ["N", 0.3333, 1.0, 0.374], ["N", 0.1667, 0.1667, 0.374], ["N", 0.3333, 0.5, 0.374], ["N", 0.5, 0.8333, 0.374], ["N", 0.5, 0.3333, 0.374], ["N", 0.6667, 0.6667, 0.374], ["N", 0.8333, 1.0, 0.374], ["N", 0.6667, 0.1667, 0.374], ["N", 0.8333, 0.5, 0.374], ["N", 0.0, 0.8333, 0.374], ["N", 1.0, 0.3333, 0.374], ["H", 0.3333, 1.0, 0.3516], ["H", 0.1667, 0.1667, 0.3516], ["H", 0.3333, 0.5, 0.3516], ["H", 0.5, 0.8333, 0.3516], ["H", 0.6667, 0.6667, 0.3516], ["H", 0.6667, 0.1667, 0.3516], ["H", 0.8333, 0.5, 0.3516], ["H", 0.0, 0.8333, 0.3516], ["H", 1.0, 0.3333, 0.3516], ["Ga", 0.0075, 0.5135, 0.001], ["Ga", 0.1796, 0.8461, 0.0017], ["Ga", 0.0094, 0.0129, 0.9996], ["Ga", 0.1736, 0.3384, 0.0005], ["Ga", 0.3378, 0.6704, 0.0013], ["Ga", 0.3446, 0.1762, 0.9991], ["Ga", 0.5052, 0.5037, 0.9988], ["Ga", 0.6718, 0.8331, 0.0019], ["Ga", 0.5094, 0.0111, 0.0008], ["Ga", 0.6828, 0.3461, 0.0017], ["Ga", 0.8386, 0.6726, 0.0034], ["Ga", 0.8365, 0.169, 0.0021], ["N", 0.1759, 0.6766, 0.0149], ["N", 0.3441, 0.0122, 0.0147], ["N", 0.1769, 0.1738, 0.0136], ["N", 0.3392, 0.5047, 0.014], ["N", 0.5058, 0.8399, 0.0123], ["N", 0.5103, 0.3407, 0.0128], ["N", 0.6676, 0.6675, 0.0154], ["N", 0.8387, 0.0027, 0.0146], ["N", 0.6739, 0.1744, 0.0152], ["N", 0.8436, 0.5097, 0.0166], ["N", 0.0089, 0.8443, 0.0124], ["N", 0.0054, 0.3405, 0.012], ["Ga", 0.1677, 0.6677, 0.0578], ["Ga", 0.335, 0.0022, 0.0576], ["Ga", 0.1683, 0.1673, 0.0572], ["Ga", 0.3346, 0.5005, 0.0573], ["Ga", 0.5006, 0.8342, 0.0571], ["Ga", 0.5012, 0.3343, 0.0568], ["Ga", 0.6659, 0.6659, 0.058], ["Ga", 0.8342, 0.0001, 0.0577], ["Ga", 0.6672, 0.1676, 0.0579], ["Ga", 0.8344, 0.5006, 0.0585], ["Ga", 0.0015, 0.8353, 0.0571], ["Ga", 0.001, 0.3347, 0.0569], ["N", 0.0, 0.5, 0.0711], ["N", 0.1667, 0.8333, 0.0711], ["N", 0.0, 0.0, 0.0711], ["N", 0.1667, 0.3333, 0.0711], ["N", 0.3333, 0.6667, 0.0711], ["N", 0.3333, 0.1667, 0.0711], ["N", 0.5, 0.5, 0.0711], ["N", 0.6667, 0.8333, 0.0711], ["N", 0.5, 0.0, 0.0711], ["N", 0.6667, 0.3333, 0.0711], ["N", 0.8333, 0.6667, 0.0711], ["N", 0.8333, 0.1667, 0.0711], ["Ga", 0.0, 0.5, 0.1141], ["Ga", 0.1667, 0.8333, 0.1141], ["Ga", 0.0, 0.0, 0.1141], ["Ga", 0.1667, 0.3333, 0.1141], ["Ga", 0.3333, 0.6667, 0.1141], ["Ga", 0.3333, 0.1667, 0.1141], ["Ga", 0.5, 0.5, 0.1141], ["Ga", 0.6667, 0.8333, 0.1141], ["Ga", 0.5, 0.0, 0.1141], ["Ga", 0.6667, 0.3333, 0.1141], ["Ga", 0.8333, 0.6667, 0.1141], ["Ga", 0.8333, 0.1667, 0.1141], ["N", 0.1667, 0.6667, 0.1281], ["N", 0.3333, 1.0, 0.1281], ["N", 0.1667, 0.1667, 0.1281], ["N", 0.3333, 0.5, 0.1281], ["N", 0.5, 0.8333, 0.1281], ["N", 0.5, 0.3333, 0.1281], ["N", 0.6667, 0.6667, 0.1281], ["N", 0.8333, 1.0, 0.1281], ["N", 0.6667, 0.1667, 0.1281], ["N", 0.8333, 0.5, 0.1281], ["N", 0.0, 0.8333, 0.1281], ["N", 1.0, 0.3333, 0.1281], ["Ga", 0.1667, 0.6667, 0.1711], ["Ga", 0.3333, 1.0, 0.1711], ["Ga", 0.1667, 0.1667, 0.1711], ["Ga", 0.3333, 0.5, 0.1711], ["Ga", 0.5, 0.8333, 0.1711], ["Ga", 0.5, 0.3333, 0.1711], ["Ga", 0.6667, 0.6667, 0.1711], ["Ga", 0.8333, 1.0, 0.1711], ["Ga", 0.6667, 0.1667, 0.1711], ["Ga", 0.8333, 0.5, 0.1711], ["Ga", 0.0, 0.8333, 0.1711], ["Ga", 1.0, 0.3333, 0.1711], ["N", 0.0, 0.5, 0.1852], ["N", 0.1667, 0.8333, 0.1852], ["N", 0.0, 0.0, 0.1852], ["N", 0.1667, 0.3333, 0.1852], ["N", 0.3333, 0.6667, 0.1852], ["N", 0.3333, 0.1667, 0.1852], ["N", 0.5, 0.5, 0.1852], ["N", 0.6667, 0.8333, 0.1852], ["N", 0.5, 0.0, 0.1852], ["N", 0.6667, 0.3333, 0.1852], ["N", 0.8333, 0.6667, 0.1852], ["N", 0.8333, 0.1667, 0.1852], ["Ga", 0.0, 0.5, 0.2282], ["Ga", 0.1667, 0.8333, 0.2282], ["Ga", 0.0, 0.0, 0.2282], ["Ga", 0.1667, 0.3333, 0.2282], ["Ga", 0.3333, 0.6667, 0.2282], ["Ga", 0.3333, 0.1667, 0.2282], ["Ga", 0.5, 0.5, 0.2282], ["Ga", 0.6667, 0.8333, 0.2282], ["Ga", 0.5, 0.0, 0.2282], ["Ga", 0.6667, 0.3333, 0.2282], ["Ga", 0.8333, 0.6667, 0.2282], ["Ga", 0.8333, 0.1667, 0.2282], ["N", 0.1667, 0.6667, 0.2422], ["N", 0.3333, 1.0, 0.2422], ["N", 0.1667, 0.1667, 0.2422], ["N", 0.3333, 0.5, 0.2422], ["N", 0.5, 0.8333, 0.2422], ["N", 0.5, 0.3333, 0.2422], ["N", 0.6667, 0.6667, 0.2422], ["N", 0.8333, 1.0, 0.2422], ["N", 0.6667, 0.1667, 0.2422], ["N", 0.8333, 0.5, 0.2422], ["N", 0.0, 0.8333, 0.2422], ["N", 1.0, 0.3333, 0.2422], ["H", 0.3333, 1.0, 0.2646], ["H", 0.1667, 0.1667, 0.2646], ["H", 0.3333, 0.5, 0.2646], ["H", 0.5, 0.8333, 0.2646], ["H", 0.6667, 0.6667, 0.2646], ["H", 0.6667, 0.1667, 0.2646], ["H", 0.8333, 0.5, 0.2646], ["H", 0.0, 0.8333, 0.2646], ["H", 1.0, 0.3333, 0.2646], ["Al", 0.8304, 0.5072, 0.67], ["Al", 0.521, 0.289, 0.8347], ["O", 0.8188, 0.8312, 0.6962], ["O", 0.2761, 0.5037, 0.7101], ["O", 0.2402, 0.8704, 0.9617], ["O", 0.8871, 0.6252, 0.7015], ["O", 0.5292, 0.0445, 0.7547], ["O", 0.7004, 0.8223, 0.9605], ["O", 0.1279, 0.9454, 0.7036], ["N", 0.4, 0.2707, 0.8677], ["O", 0.6551, 0.0001, 0.6995], ["O", 0.9346, 0.5022, 0.9071], ["O", 0.6575, 0.71, 0.903], ["O", 0.4839, 0.4106, 0.8169], ["O", 0.464, 0.6415, 0.8086], ["O", 0.3955, 0.0249, 0.9037], ["N", 0.9482, 0.7819, 0.9132], ["O", 0.3295, 0.4416, 0.9092], ["Al", 0.8228, 0.9908, 0.9481], ["Ti", 0.9581, 0.8205, 0.6802], ["Al", 0.0848, 0.2128, 0.933], ["O", 0.1444, 0.6723, 0.7079], ["Al", 0.2816, 0.6577, 0.7229], ["O", 0.1901, 0.4766, 0.7986], ["Al", 0.1288, 0.9472, 0.7426], ["O", 0.9499, 0.1089, 0.6993], ["O", 0.2252, 0.232, 0.7134], ["O", 0.5297, 0.8078, 0.7667], ["O", 0.7148, 0.5166, 0.9189], ["O", 0.9462, 0.4679, 0.7485], ["Al", 0.8955, 0.3279, 0.8948], ["O", 0.469, 0.9779, 0.6564], ["Al", 0.723, 0.8805, 0.8849], ["Ti", 0.0111, 0.4012, 0.7761], ["Ti", 0.566, 0.5275, 0.7457], ["Al", 0.1318, 0.7076, 0.7848], ["Al", 0.769, 0.0551, 0.7897], ["O", 0.7817, 0.9055, 0.8], ["N", 0.4588, 0.1126, 0.6993], ["Al", 0.3618, 0.694, 0.7879], ["N", 0.3102, 0.825, 0.8008], ["O", 0.3048, 0.6435, 0.9591], ["N", 0.0086, 0.5435, 0.8068], ["Al", 0.2713, 0.3279, 0.8785], ["O", 0.879, 0.2393, 0.7973], ["O", 0.7059, 0.6808, 0.7688], ["O", 0.0723, 0.9419, 0.8085], ["Al", 0.1468, 0.6618, 0.6684], ["O", 0.617, 0.9505, 0.8792], ["O", 0.2043, 0.7378, 0.9104], ["Al", 0.7934, 0.9914, 0.6779], ["O", 0.8058, 0.6362, 0.964], ["O", 0.3567, 0.1736, 0.9567], ["O", 0.996, 0.9869, 0.7537], ["N", 0.1529, 0.8281, 0.6572], ["Al", 0.0033, 0.8488, 0.8424], ["O", 0.8693, 0.7005, 0.8139], ["Al", 0.6493, 0.6721, 0.6749], ["O", 0.7919, 0.6479, 0.6552], ["O", 0.1428, 0.966, 0.8677], ["Al", 0.0757, 0.6428, 0.8862], ["O", 0.5857, 0.5935, 0.71], ["Al", 0.3286, 0.5114, 0.9435], ["Ti", 0.8143, 0.6734, 0.8858], ["Al", 0.6563, 0.3661, 0.8941], ["O", 0.7136, 0.2611, 0.713], ["N", 0.1797, 0.3281, 0.6581], ["O", 0.5681, 0.3679, 0.7451], ["Al", 0.9491, 0.1091, 0.7378], ["Ti", 0.3303, 0.4128, 0.808], ["O", 0.0223, 0.5813, 0.9622], ["Al", 0.7424, 0.2312, 0.829], ["O", 0.0632, 0.2882, 0.7501], ["O", 0.2774, 0.1315, 0.6561], ["N", 0.6437, 0.8262, 0.6588], ["O", 0.4397, 0.8021, 0.7128], ["Al", 0.5871, 0.9344, 0.7361], ["O", 0.5269, 0.0587, 0.9597], ["Al", 0.5709, 0.077, 0.8858], ["Ti", 0.6652, 0.6426, 0.9407], ["Ti", 0.9067, 0.8181, 0.7815], ["O", 0.0059, 0.2889, 0.9142], ["O", 0.5914, 0.187, 0.8548], ["O", 0.7824, 0.1291, 0.6559], ["Ti", 0.1315, 0.1706, 0.6789], ["O", 0.6302, 0.0592, 0.8094], ["Ti", 0.0036, 0.9523, 0.8977], ["Al", 0.2968, 0.0983, 0.8859], ["O", 0.9793, 0.6855, 0.8599], ["Al", 0.2347, 0.0905, 0.7966], ["O", 0.7742, 0.0407, 0.7511], ["O", 0.2183, 0.3736, 0.8462], ["Al", 0.8602, 0.5296, 0.9421], ["N", 0.899, 0.339, 0.8534], ["O", 0.1593, 0.5824, 0.8625], ["O", 0.7236, 0.4851, 0.8638], ["Al", 0.187, 0.7021, 0.9463], ["O", 0.2226, 0.2387, 0.7944], ["N", 0.4889, 0.504, 0.9557], ["Ti", 0.0869, 0.4468, 0.8377], ["O", 0.3835, 0.4654, 0.7596], ["O", 0.7486, 0.3593, 0.9626], ["O", 0.9993, 0.0625, 0.9594], ["Al", 0.2379, 0.3658, 0.7359], ["Al", 0.3766, 0.311, 0.9303], ["O", 0.2811, 0.0393, 0.7633], ["O", 0.792, 0.1229, 0.9616], ["Al", 0.3685, 0.0239, 0.9428], ["Al", 0.3178, 0.5024, 0.6713], ["O", 0.6851, 0.3381, 0.6579], ["Ti", 0.2911, 0.998, 0.6759], ["O", 0.4859, 0.5297, 0.6575], ["N", 0.9853, 0.514, 0.6567], ["N", 0.4702, 0.2943, 0.8985], ["Ti", 0.5473, 0.2001, 0.7327], ["O", 0.7017, 0.3602, 0.8142], ["O", 0.9826, 0.982, 0.6557], ["N", 0.319, 0.6679, 0.6594], ["O", 0.2289, 0.6459, 0.7596], ["N", 0.8623, 0.8532, 0.8657], ["Al", 0.992, 0.6236, 0.73], ["Al", 0.6228, 0.7536, 0.7906], ["Ti", 0.8522, 0.5282, 0.8284], ["Ti", 0.4431, 0.0042, 0.7933], ["N", 0.0306, 0.7623, 0.7591], ["O", 0.3964, 0.1254, 0.8139], ["O", 0.8541, 0.9948, 0.9107], ["N", 0.186, 0.1635, 0.9074], ["Al", 0.4884, 0.8355, 0.6739], ["Al", 0.6937, 0.1944, 0.9463], ["O", 0.2007, 0.3444, 0.9591], ["Ti", 0.6427, 0.1606, 0.6799], ["N", 0.7057, 0.2315, 0.9075]]}, "structure_after_r2scan": {"lattice_angstrom": [[9.567, 5.524, 0.0], [-9.567, 5.524, 0.0], [0.0, 0.0, 45.529]], "sites_fractional": [["Ga", 0.9938, 0.4948, 0.6165], ["Ga", 0.1601, 0.8279, 0.6161], ["Ga", 0.9923, 0.994, 0.6151], ["Ga", 0.1592, 0.328, 0.6168], ["Ga", 0.3277, 0.664, 0.6169], ["Ga", 0.3224, 0.1612, 0.6155], ["Ga", 0.4925, 0.499, 0.6169], ["Ga", 0.6587, 0.8282, 0.6171], ["Ga", 0.4922, 0.9925, 0.6147], ["Ga", 0.6625, 0.3287, 0.6163], ["Ga", 0.8234, 0.6597, 0.6135], ["Ga", 0.8261, 0.1603, 0.6163], ["N", 0.1625, 0.6633, 0.6014], ["N", 0.3276, 0.9976, 0.602], ["N", 0.1587, 0.1615, 0.6015], ["N", 0.3265, 0.4961, 0.6022], ["N", 0.4941, 0.8286, 0.6015], ["N", 0.4935, 0.3298, 0.6043], ["N", 0.6585, 0.6622, 0.6015], ["N", 0.8263, 0.9942, 0.6019], ["N", 0.6592, 0.1619, 0.6023], ["N", 0.825, 0.4941, 0.6012], ["N", 0.9927, 0.8273, 0.602], ["N", 0.9927, 0.3267, 0.6024], ["Ga", 0.1667, 0.6662, 0.5593], ["Ga", 0.3326, 0.9995, 0.5591], ["Ga", 0.1655, 0.1665, 0.559], ["Ga", 0.3323, 0.4999, 0.5595], ["Ga", 0.4992, 0.8322, 0.5591], ["Ga", 0.4996, 0.3335, 0.5599], ["Ga", 0.6652, 0.6665, 0.559], ["Ga", 0.8322, 0.9992, 0.5593], ["Ga", 0.6661, 0.1662, 0.5593], ["Ga", 0.8329, 0.4992, 0.5589], ["Ga", 0.9996, 0.8328, 0.559], ["Ga", 0.9994, 0.3326, 0.5596], ["N", 0.0, 0.5, 0.5452], ["N", 0.1667, 0.8333, 0.5452], ["N", 0.0, 0.0, 0.5452], ["N", 0.1667, 0.3333, 0.5452], ["N", 0.3333, 0.6667, 0.5452], ["N", 0.3333, 0.1667, 0.5452], ["N", 0.5, 0.5, 0.5452], ["N", 0.6667, 0.8333, 0.5452], ["N", 0.5, 0.0, 0.5452], ["N", 0.6667, 0.3333, 0.5452], ["N", 0.8333, 0.6667, 0.5452], ["N", 0.8333, 0.1667, 0.5452], ["Ga", 0.0, 0.5, 0.5022], ["Ga", 0.1667, 0.8333, 0.5022], ["Ga", 0.0, 0.0, 0.5022], ["Ga", 0.1667, 0.3333, 0.5022], ["Ga", 0.3333, 0.6667, 0.5022], ["Ga", 0.3333, 0.1667, 0.5022], ["Ga", 0.5, 0.5, 0.5022], ["Ga", 0.6667, 0.8333, 0.5022], ["Ga", 0.5, 0.0, 0.5022], ["Ga", 0.6667, 0.3333, 0.5022], ["Ga", 0.8333, 0.6667, 0.5022], ["Ga", 0.8333, 0.1667, 0.5022], ["N", 0.1667, 0.6667, 0.4881], ["N", 0.3333, 1.0, 0.4881], ["N", 0.1667, 0.1667, 0.4881], ["N", 0.3333, 0.5, 0.4881], ["N", 0.5, 0.8333, 0.4881], ["N", 0.5, 0.3333, 0.4881], ["N", 0.6667, 0.6667, 0.4881], ["N", 0.8333, 1.0, 0.4881], ["N", 0.6667, 0.1667, 0.4881], ["N", 0.8333, 0.5, 0.4881], ["N", 0.0, 0.8333, 0.4881], ["N", 1.0, 0.3333, 0.4881], ["Ga", 0.1667, 0.6667, 0.4451], ["Ga", 0.3333, 1.0, 0.4451], ["Ga", 0.1667, 0.1667, 0.4451], ["Ga", 0.3333, 0.5, 0.4451], ["Ga", 0.5, 0.8333, 0.4451], ["Ga", 0.5, 0.3333, 0.4451], ["Ga", 0.6667, 0.6667, 0.4451], ["Ga", 0.8333, 1.0, 0.4451], ["Ga", 0.6667, 0.1667, 0.4451], ["Ga", 0.8333, 0.5, 0.4451], ["Ga", 0.0, 0.8333, 0.4451], ["Ga", 1.0, 0.3333, 0.4451], ["N", 0.0, 0.5, 0.4311], ["N", 0.1667, 0.8333, 0.4311], ["N", 0.0, 0.0, 0.4311], ["N", 0.1667, 0.3333, 0.4311], ["N", 0.3333, 0.6667, 0.4311], ["N", 0.3333, 0.1667, 0.4311], ["N", 0.5, 0.5, 0.4311], ["N", 0.6667, 0.8333, 0.4311], ["N", 0.5, 0.0, 0.4311], ["N", 0.6667, 0.3333, 0.4311], ["N", 0.8333, 0.6667, 0.4311], ["N", 0.8333, 0.1667, 0.4311], ["Ga", 0.0, 0.5, 0.3881], ["Ga", 0.1667, 0.8333, 0.3881], ["Ga", 0.0, 0.0, 0.3881], ["Ga", 0.1667, 0.3333, 0.3881], ["Ga", 0.3333, 0.6667, 0.3881], ["Ga", 0.3333, 0.1667, 0.3881], ["Ga", 0.5, 0.5, 0.3881], ["Ga", 0.6667, 0.8333, 0.3881], ["Ga", 0.5, 0.0, 0.3881], ["Ga", 0.6667, 0.3333, 0.3881], ["Ga", 0.8333, 0.6667, 0.3881], ["Ga", 0.8333, 0.1667, 0.3881], ["N", 0.1667, 0.6667, 0.374], ["N", 0.3333, 1.0, 0.374], ["N", 0.1667, 0.1667, 0.374], ["N", 0.3333, 0.5, 0.374], ["N", 0.5, 0.8333, 0.374], ["N", 0.5, 0.3333, 0.374], ["N", 0.6667, 0.6667, 0.374], ["N", 0.8333, 1.0, 0.374], ["N", 0.6667, 0.1667, 0.374], ["N", 0.8333, 0.5, 0.374], ["N", 0.0, 0.8333, 0.374], ["N", 1.0, 0.3333, 0.374], ["H", 0.3333, 1.0, 0.3516], ["H", 0.1667, 0.1667, 0.3516], ["H", 0.3333, 0.5, 0.3516], ["H", 0.5, 0.8333, 0.3516], ["H", 0.6667, 0.6667, 0.3516], ["H", 0.6667, 0.1667, 0.3516], ["H", 0.8333, 0.5, 0.3516], ["H", 0.0, 0.8333, 0.3516], ["H", 1.0, 0.3333, 0.3516], ["Ga", 0.0067, 0.5109, 0.0008], ["Ga", 0.1792, 0.8435, 0.0014], ["Ga", 0.0091, 0.0109, 0.9997], ["Ga", 0.1731, 0.3364, 0.0006], ["Ga", 0.3376, 0.6681, 0.001], ["Ga", 0.3441, 0.1737, 0.9992], ["Ga", 0.505, 0.5011, 0.9983], ["Ga", 0.672, 0.8309, 0.0014], ["Ga", 0.5089, 0.0089, 0.0009], ["Ga", 0.6829, 0.3437, 0.0016], ["Ga", 0.8382, 0.6701, 0.0028], ["Ga", 0.836, 0.166, 0.0021], ["N", 0.1758, 0.6746, 0.0149], ["N", 0.3434, 0.0097, 0.0148], ["N", 0.1767, 0.172, 0.0137], ["N", 0.3392, 0.5029, 0.0141], ["N", 0.5057, 0.8378, 0.0123], ["N", 0.5103, 0.3383, 0.0129], ["N", 0.6677, 0.6652, 0.0152], ["N", 0.8386, 0.0003, 0.0148], ["N", 0.6737, 0.1722, 0.0153], ["N", 0.8434, 0.5076, 0.0165], ["N", 0.0087, 0.8421, 0.0124], ["N", 0.0048, 0.3382, 0.0122], ["Ga", 0.1677, 0.6676, 0.0576], ["Ga", 0.3348, 0.0019, 0.0575], ["Ga", 0.1682, 0.1671, 0.0571], ["Ga", 0.3346, 0.5004, 0.0572], ["Ga", 0.5006, 0.834, 0.0569], ["Ga", 0.5012, 0.3342, 0.0566], ["Ga", 0.6658, 0.6656, 0.0576], ["Ga", 0.834, 0.9997, 0.0576], ["Ga", 0.6672, 0.1674, 0.0579], ["Ga", 0.8344, 0.5005, 0.0584], ["Ga", 0.0013, 0.8349, 0.0569], ["Ga", 0.0008, 0.3344, 0.0568], ["N", 0.0, 0.5, 0.0711], ["N", 0.1667, 0.8333, 0.0711], ["N", 0.0, 0.0, 0.0711], ["N", 0.1667, 0.3333, 0.0711], ["N", 0.3333, 0.6667, 0.0711], ["N", 0.3333, 0.1667, 0.0711], ["N", 0.5, 0.5, 0.0711], ["N", 0.6667, 0.8333, 0.0711], ["N", 0.5, 0.0, 0.0711], ["N", 0.6667, 0.3333, 0.0711], ["N", 0.8333, 0.6667, 0.0711], ["N", 0.8333, 0.1667, 0.0711], ["Ga", 0.0, 0.5, 0.1141], ["Ga", 0.1667, 0.8333, 0.1141], ["Ga", 0.0, 0.0, 0.1141], ["Ga", 0.1667, 0.3333, 0.1141], ["Ga", 0.3333, 0.6667, 0.1141], ["Ga", 0.3333, 0.1667, 0.1141], ["Ga", 0.5, 0.5, 0.1141], ["Ga", 0.6667, 0.8333, 0.1141], ["Ga", 0.5, 0.0, 0.1141], ["Ga", 0.6667, 0.3333, 0.1141], ["Ga", 0.8333, 0.6667, 0.1141], ["Ga", 0.8333, 0.1667, 0.1141], ["N", 0.1667, 0.6667, 0.1281], ["N", 0.3333, 1.0, 0.1281], ["N", 0.1667, 0.1667, 0.1281], ["N", 0.3333, 0.5, 0.1281], ["N", 0.5, 0.8333, 0.1281], ["N", 0.5, 0.3333, 0.1281], ["N", 0.6667, 0.6667, 0.1281], ["N", 0.8333, 1.0, 0.1281], ["N", 0.6667, 0.1667, 0.1281], ["N", 0.8333, 0.5, 0.1281], ["N", 0.0, 0.8333, 0.1281], ["N", 1.0, 0.3333, 0.1281], ["Ga", 0.1667, 0.6667, 0.1711], ["Ga", 0.3333, 1.0, 0.1711], ["Ga", 0.1667, 0.1667, 0.1711], ["Ga", 0.3333, 0.5, 0.1711], ["Ga", 0.5, 0.8333, 0.1711], ["Ga", 0.5, 0.3333, 0.1711], ["Ga", 0.6667, 0.6667, 0.1711], ["Ga", 0.8333, 1.0, 0.1711], ["Ga", 0.6667, 0.1667, 0.1711], ["Ga", 0.8333, 0.5, 0.1711], ["Ga", 0.0, 0.8333, 0.1711], ["Ga", 1.0, 0.3333, 0.1711], ["N", 0.0, 0.5, 0.1852], ["N", 0.1667, 0.8333, 0.1852], ["N", 0.0, 0.0, 0.1852], ["N", 0.1667, 0.3333, 0.1852], ["N", 0.3333, 0.6667, 0.1852], ["N", 0.3333, 0.1667, 0.1852], ["N", 0.5, 0.5, 0.1852], ["N", 0.6667, 0.8333, 0.1852], ["N", 0.5, 0.0, 0.1852], ["N", 0.6667, 0.3333, 0.1852], ["N", 0.8333, 0.6667, 0.1852], ["N", 0.8333, 0.1667, 0.1852], ["Ga", 0.0, 0.5, 0.2282], ["Ga", 0.1667, 0.8333, 0.2282], ["Ga", 0.0, 0.0, 0.2282], ["Ga", 0.1667, 0.3333, 0.2282], ["Ga", 0.3333, 0.6667, 0.2282], ["Ga", 0.3333, 0.1667, 0.2282], ["Ga", 0.5, 0.5, 0.2282], ["Ga", 0.6667, 0.8333, 0.2282], ["Ga", 0.5, 0.0, 0.2282], ["Ga", 0.6667, 0.3333, 0.2282], ["Ga", 0.8333, 0.6667, 0.2282], ["Ga", 0.8333, 0.1667, 0.2282], ["N", 0.1667, 0.6667, 0.2422], ["N", 0.3333, 1.0, 0.2422], ["N", 0.1667, 0.1667, 0.2422], ["N", 0.3333, 0.5, 0.2422], ["N", 0.5, 0.8333, 0.2422], ["N", 0.5, 0.3333, 0.2422], ["N", 0.6667, 0.6667, 0.2422], ["N", 0.8333, 1.0, 0.2422], ["N", 0.6667, 0.1667, 0.2422], ["N", 0.8333, 0.5, 0.2422], ["N", 0.0, 0.8333, 0.2422], ["N", 1.0, 0.3333, 0.2422], ["H", 0.3333, 1.0, 0.2646], ["H", 0.1667, 0.1667, 0.2646], ["H", 0.3333, 0.5, 0.2646], ["H", 0.5, 0.8333, 0.2646], ["H", 0.6667, 0.6667, 0.2646], ["H", 0.6667, 0.1667, 0.2646], ["H", 0.8333, 0.5, 0.2646], ["H", 0.0, 0.8333, 0.2646], ["H", 1.0, 0.3333, 0.2646], ["Al", 0.8321, 0.4993, 0.6703], ["Al", 0.522, 0.2782, 0.8347], ["O", 0.8211, 0.8241, 0.6959], ["O", 0.2825, 0.4998, 0.7103], ["O", 0.2407, 0.8658, 0.9616], ["O", 0.8862, 0.6119, 0.7023], ["O", 0.5343, 0.0377, 0.7546], ["O", 0.701, 0.8167, 0.9606], ["O", 0.1377, 0.9416, 0.7049], ["N", 0.4003, 0.2621, 0.8678], ["O", 0.6617, 0.9917, 0.6994], ["O", 0.9359, 0.4908, 0.9075], ["O", 0.6536, 0.6979, 0.9018], ["O", 0.4862, 0.3999, 0.8168], ["O", 0.4661, 0.631, 0.8088], ["O", 0.3954, 0.0153, 0.9041], ["N", 0.9413, 0.7695, 0.9139], ["O", 0.3255, 0.4305, 0.9096], ["Al", 0.822, 0.9848, 0.9477], ["Ti", 0.962, 0.8074, 0.6815], ["Al", 0.0875, 0.2063, 0.9333], ["O", 0.1472, 0.6648, 0.7082], ["Al", 0.2855, 0.6522, 0.7232], ["O", 0.1938, 0.4669, 0.7993], ["Al", 0.1325, 0.9348, 0.7437], ["O", 0.9556, 0.1049, 0.7005], ["O", 0.2334, 0.2284, 0.7126], ["O", 0.5316, 0.7985, 0.7668], ["O", 0.7136, 0.5042, 0.9188], ["O", 0.9483, 0.4563, 0.7488], ["Al", 0.8946, 0.3159, 0.8951], ["O", 0.4793, 0.9762, 0.6564], ["Al", 0.7222, 0.8689, 0.8844], ["Ti", 0.0154, 0.3917, 0.7761], ["Ti", 0.5692, 0.5175, 0.7461], ["Al", 0.1332, 0.6979, 0.7853], ["Al", 0.7709, 0.0463, 0.7902], ["O", 0.7816, 0.8958, 0.8007], ["N", 0.4676, 0.1076, 0.6994], ["Al", 0.3627, 0.6816, 0.7883], ["N", 0.3132, 0.8148, 0.8009], ["O", 0.3051, 0.6388, 0.9591], ["N", 0.0112, 0.5324, 0.8074], ["Al", 0.2702, 0.3168, 0.8787], ["O", 0.8842, 0.2305, 0.7975], ["O", 0.7067, 0.6702, 0.7693], ["O", 0.0766, 0.9291, 0.8097], ["Al", 0.1521, 0.6595, 0.6688], ["O", 0.6167, 0.9404, 0.8795], ["O", 0.2015, 0.7296, 0.9102], ["Al", 0.8065, 0.9833, 0.6774], ["O", 0.8062, 0.629, 0.9639], ["O", 0.3571, 0.1694, 0.9571], ["O", 0.0011, 0.9779, 0.7545], ["N", 0.1587, 0.827, 0.6578], ["Al", 0.0049, 0.836, 0.8428], ["O", 0.8708, 0.6896, 0.8146], ["Al", 0.6546, 0.6671, 0.6754], ["O", 0.7917, 0.6375, 0.6555], ["O", 0.1424, 0.9542, 0.8689], ["Al", 0.0758, 0.6287, 0.886], ["O", 0.5896, 0.5849, 0.7105], ["Al", 0.3288, 0.5054, 0.9434], ["Ti", 0.8092, 0.6605, 0.8856], ["Al", 0.6537, 0.3528, 0.8935], ["O", 0.7241, 0.2541, 0.7127], ["N", 0.1823, 0.327, 0.6581], ["O", 0.5774, 0.3609, 0.746], ["Al", 0.9539, 0.1002, 0.7387], ["Ti", 0.3313, 0.4, 0.808], ["O", 0.0228, 0.577, 0.9621], ["Al", 0.7433, 0.2213, 0.8293], ["O", 0.0705, 0.2796, 0.7506], ["O", 0.2789, 0.128, 0.6566], ["N", 0.6482, 0.8204, 0.6586], ["O", 0.4427, 0.798, 0.7131], ["Al", 0.5921, 0.927, 0.7363], ["O", 0.5263, 0.0557, 0.9601], ["Al", 0.5704, 0.0664, 0.886], ["Ti", 0.6678, 0.6361, 0.9396], ["Ti", 0.9066, 0.8092, 0.7818], ["O", 0.0006, 0.2743, 0.915], ["O", 0.594, 0.1811, 0.8559], ["O", 0.7904, 0.1241, 0.656], ["Ti", 0.1343, 0.1683, 0.6787], ["O", 0.6328, 0.0524, 0.8097], ["Ti", 0.0019, 0.9404, 0.8978], ["Al", 0.2973, 0.0902, 0.8863], ["O", 0.9806, 0.6739, 0.8604], ["Al", 0.2366, 0.0773, 0.7978], ["O", 0.7782, 0.0318, 0.7517], ["O", 0.2171, 0.3604, 0.8464], ["Al", 0.8604, 0.5223, 0.9416], ["N", 0.8996, 0.3233, 0.854], ["O", 0.1603, 0.5669, 0.8633], ["O", 0.7235, 0.4754, 0.8639], ["Al", 0.1872, 0.6973, 0.9461], ["O", 0.223, 0.2245, 0.7957], ["N", 0.4878, 0.4965, 0.9556], ["Ti", 0.0857, 0.4334, 0.8379], ["O", 0.3858, 0.4522, 0.76], ["O", 0.7508, 0.3535, 0.9629], ["O", 0.998, 0.057, 0.9597], ["Al", 0.2431, 0.3593, 0.7353], ["Al", 0.3804, 0.3075, 0.9305], ["O", 0.2841, 0.0253, 0.7649], ["O", 0.7891, 0.1144, 0.962], ["Al", 0.3687, 0.0202, 0.9427], ["Al", 0.3219, 0.4995, 0.6716], ["O", 0.6899, 0.3306, 0.6579], ["Ti", 0.2936, 0.9968, 0.6778], ["O", 0.4891, 0.526, 0.6578], ["N", 0.9902, 0.5151, 0.6564], ["N", 0.4678, 0.2816, 0.8991], ["Ti", 0.5615, 0.1964, 0.7324], ["O", 0.704, 0.3501, 0.8146], ["O", 0.9812, 0.9875, 0.6563], ["N", 0.3238, 0.6656, 0.6597], ["O", 0.2303, 0.633, 0.7599], ["N", 0.8633, 0.8424, 0.8658], ["Al", 0.9938, 0.6129, 0.7304], ["Al", 0.6238, 0.744, 0.7908], ["Ti", 0.8549, 0.5206, 0.8281], ["Ti", 0.4426, 0.9936, 0.7929], ["N", 0.0341, 0.751, 0.7593], ["O", 0.3988, 0.1134, 0.8148], ["O", 0.8508, 0.9806, 0.9107], ["N", 0.1847, 0.1535, 0.9079], ["Al", 0.4965, 0.8337, 0.6744], ["Al", 0.6941, 0.1885, 0.9465], ["O", 0.1985, 0.3406, 0.9596], ["Ti", 0.6518, 0.1517, 0.6795], ["N", 0.7051, 0.2214, 0.9078]]}, "definitions": "The barrier for holes is the channel's valence edge less the insulator's, and that for electrons is the insulator's conduction edge less the channel's. By our own rule, the glass's valence edge passes over one filled level for every 20 anions, which in oxides usually puts it 0.2 to 0.7 eV under the highest, and with nitrogen can put it further. Its conduction edge passes over up to as many empty levels that are spread over fewer than ten atoms.", "run_times": ["r²SCAN and HSE06 on the channel's crystal (4 atoms): 11 s on 16 vCPUs (Intel Xeon).", "melt, quench and vibrations of the glass with PET-MAD, 6 runs (125 atoms): 2,879 to 2,995 s each on 4 vCPUs (AMD EPYC).", "r²SCAN relaxation of the glass in the DFT code, 6 runs (125 atoms): 216 to 622 s each on 16 vCPUs (Intel Xeon).", "levels of the glass in the DFT code, once with HSE06 and twice with dielectric-dependent PBE0, 6 runs (125 atoms): 297 to 568 s each on 16 vCPUs (Intel Xeon).", "melt and quench of the insulator on the channel with PET-MAD, 10 runs (301 atoms): 1,548 to 1,839 s each on 16 vCPUs (AMD EPYC).", "r²SCAN relaxation of the stack in the DFT code, 10 runs (391 atoms): 313 to 808 s each on 16 vCPUs (Intel Xeon)."]}